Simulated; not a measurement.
{"formula": "K2CuVSe4", "space_group": "Fddd", "property": "electric field gradients and quadrupole couplings", "method": {"name": "r²SCAN+rVV10", "program": "dft", "known_error": "In our tests on 74 crystals, 83 quadrupole couplings of various elements lay typically 10% from the measured ones, and within 25% four times in five, though small ones can be far off."}, "notes": ["The gradients are for atoms at rest. Vzz is the tensor's principal value of largest size. A coupling is the size of eQVzz/h, for the isotope's tabulated quadrupole moment Q (Stone, IAEA, INDC(NDS)-0833, 2021).", "The remaining notes are on the crystal's structure and ground state.", "r²SCAN+rVV10 puts Cu's and Ag's filled d levels too high, so such a compound's gap is typically 0.6 to 1.1 eV too narrow, and can close."], "caution": "Some of these results are doubtful; see the notes after them.", "values": {"sites": {"K": {"Vzz_1e21_V_per_m2": 0.42, "asymmetry": 0.58, "isotope": "39K", "quadrupole_coupling_size_MHz": 0.613, "highest_NQR_line_MHz": 0.323}, "Cu": {"Vzz_1e21_V_per_m2": -1.23, "asymmetry": 0.51, "Vzz_axis": "along a", "isotope": "63Cu", "quadrupole_coupling_size_MHz": 6.56, "highest_NQR_line_MHz": 3.42}, "V": {"Vzz_1e21_V_per_m2": 1.09, "asymmetry": 0.3, "isotope": "51V", "quadrupole_coupling_size_MHz": 1.37, "highest_NQR_line_MHz": 0.291}, "Se": {"Vzz_1e21_V_per_m2": -7.5, "asymmetry": 0.87}}}, "structure": {"origin_choice": 2, "cell": {"a": 5.588, "b": 13.163, "c": 23.234}, "sites": [["K", "16g", 0.125, 0.125, 0.4444], ["Cu", "8a", 0.125, 0.125, 0.125], ["V", "8b", 0.125, 0.125, 0.625], ["Se", "32h", 0.109, 0.2736, 0.9322]], "relaxed_in": "r²SCAN+rVV10", "starting_structure": "a measured one from the Crystallography Open Database"}, "ground_state": {"method": "r²SCAN+rVV10", "program": "dft", "energy_above_hull_meV_per_atom": 0, "magnetic_order": "none"}, "notes_on_the_results": {"notes": ["By Löwdin's projections, Cu's d orbitals hold 9.72 electrons, and dxy + dx²−y² − (dxz + dyz)/2 − dz² is +0.03, with z along the axis of Vzz. These counts move charge from anions to cations, so they compare only between sites with like neighbours, and to about 0.03 electron. A positive imbalance makes Vzz more positive, but uneven p orbitals, which aren't counted, often outweigh it.", "Where the asymmetry is near 1, Vzz's sign and axis say little."]}, "run_times": {"this_property": ["r²SCAN+rVV10 single point with electric field gradients (16 atoms, 120 k-points): 16 s on 16 vCPUs (AMD EPYC).", "r²SCAN+rVV10 single point (16 atoms, 120 k-points): 27 s on 16 vCPUs (AMD EPYC).", "Together these used 11 vCPU-minutes."]}}